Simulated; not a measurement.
{"formula": "BiOF", "space_group": "P4/nmm", "property": "orbital make-up of the electronic states", "method": {"name": "r²SCAN, with Löwdin's projections of the states", "program": "our DFT code", "known_error": "In our tests on 61 crystals, our DFT code and VASP agreed within 0.05 eV on a centre and 1 point on a share nine times in ten, but another choice of orbitals often changes a share by 10 to 60% of itself, and typically moves a centre by 0.1 eV, or by 0.3 for an early metal's d and 0.7 for a metal's p."}, "notes": ["Our DFT code projects the states on free atoms' orbitals, made orthogonal by Löwdin's method, and our own script averages over energy, so counts and shares are approximate.", "A shell's centre is the mean energy of the middle 80% of its filled states, over all its element's atoms, and its marks are the means around their 10% and 90% points. Its count includes its share of the bonds, so a formally empty shell has one too.", "What a shell has below the lowest energy that is counted, as in the 2s bands of N, O and F, is left out, so its count can be short.", "Energies are from the valence-band top, and states are counted down to −12 eV, or −17 for Bi 6s. A shell may have gaps between its marks, so its centre is a mean and needn't be a level. Weight in a distant band can pull a mark far out, and the centre too.", "The shares of the highest filled and the lowest empty state are means over any states that are degenerate with them. Those within 0.3 eV can differ, since a flatter band nearby can outweigh that state.", "The rest of the states lies in shells that aren't named, such as most elements' outer s, or in no orbital, as between the atoms.", "These states are calculated without spin–orbit coupling, which would split Bi 6p.", "The remaining notes are on the crystal's structure and ground state.", "A crystal with this formula and space group has been made, but this one began from another, predicted structure, and needn't have the same arrangement of atoms.", "With spin–orbit coupling a gap in r²SCAN is usually too narrow, so it needn't be nearer the real one than the gap without."], "values": {"filled_shells": {"Bi 6s": {"electrons_per_atom": 1.8, "centre_eV": -7.79, "lower_mark_eV": -9.7, "upper_mark_eV": -0.4}, "Bi 6p": {"electrons_per_atom": 1.2, "centre_eV": -3.69, "lower_mark_eV": -4.8, "upper_mark_eV": -1.2}, "O 2p": {"electrons_per_atom": 5.0, "centre_eV": -2.18, "lower_mark_eV": -5.6, "upper_mark_eV": -0.4}, "F 2p": {"electrons_per_atom": 5.7, "centre_eV": -3.27, "lower_mark_eV": -4.6, "upper_mark_eV": -1.6}}, "shares_within_0.3_eV_of_the_valence_band_top_percent": {"O 2p": 58, "Bi 6s": 20, "F 2p": 16, "Bi 6p": 5, "the rest": 2}, "shares_within_0.3_eV_of_the_conduction_band_bottom_percent": {"Bi 6p": 81, "Bi 6s": 4, "O 2p": 2, "F 2p": 1, "the rest": 12}, "shares_of_the_highest_filled_state_percent": {"O 2p": 54, "F 2p": 21, "Bi 6s": 18, "Bi 6p": 6, "the rest": 1}, "shares_of_the_lowest_empty_state_percent": {"Bi 6p": 82, "Bi 6s": 5, "O 2p": 1, "the rest": 12}}, "structure": {"origin_choice": 2, "cell": {"a": 3.979, "c": 5.764}, "sites": [["Bi", "2c", 0.25, 0.25, 0.2152], ["O", "2a", 0.75, 0.25, 0], ["F", "2b", 0.75, 0.25, 0.5]], "relaxed_in": "r²SCAN", "starting_structure": "a calculated one from the Open Quantum Materials Database"}, "ground_state": {"method": "r²SCAN", "program": "our DFT code", "energy_above_hull_meV_per_atom": 23, "magnetic_order": "none"}, "notes_on_the_results": {"notes": ["The remaining notes are on the crystal's structure and ground state.", "The crystal lies 23 meV per atom above another structure of this formula, one built by analogy with a form of ScOF, in space group Pbcm.", "Without spin–orbit coupling, a wide gap in r²SCAN of an oxide of Bi is typically within about 10% of the measured edge of absorption."]}, "run_times": {"this_property": ["Our DFT code, r²SCAN single point with density of states (6 atoms, 245 k-points, 1,960-point k-mesh for the density of states): 17 s on 4 vCPUs (AMD EPYC)."]}}